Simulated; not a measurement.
{"formula": "Fe11Si5", "space_group": "Pm-3m", "property": "magnetocrystalline anisotropy and orbital moments", "method": {"name": "r²SCAN with spin–orbit coupling, by second variation with a local stand-in for r²SCAN's exchange–correlation kernel in the spins' response", "program": "dft", "known_error": "We haven't tested its orbital moments against measurements."}, "notes": ["These values belong to the calculated collinear order, which may well not be the real one, and another order would have others.", "Orbital moments are means over a site's atoms, within atomic spheres, in second variation, and positive where parallel to the atom's spin.", "The finest k-mesh has 256 points, with 101 empty bands and a smearing of 0.1 eV.", "An element's sites are numbered as they come in the structure.", "The remaining notes are on the crystal's structure and ground state.", "r²SCAN puts the magnetic metals Cr, Fe and Co too low in energy beside many of their compounds, so one that has been made can seem unstable, most of all where that element is among its competing phases.", "r²SCAN can give a metal moments that are too large, or that the real one lacks, and can choose the wrong order."], "caution": "The crystal's structure or ground state is in some doubt; see the notes after the results.", "structure": {"cell": {"a": 5.536}, "sites": [["Fe", "3c", 0, 0.5, 0.5], ["Fe", "8g", 0.2471, 0.2471, 0.2471], ["Si", "1a", 0, 0, 0], ["Si", "1b", 0.5, 0.5, 0.5], ["Si", "3d", 0.5, 0, 0]], "relaxed_in": "r²SCAN", "starting_structure": "a calculated one from the Materials Project"}, "values": {"anisotropy_constant_MJ_per_m3": null, "spin_magnetisation_T": 1.09, "orbital_moments_μB": {"spins along a": {"Fe1": 0.034, "Fe2": 0.015}}}, "ground_state": {"method": "r²SCAN", "program": "dft", "energy_above_hull_meV_per_atom": 64, "magnetic_order": "ferromagnetic", "kind_of_order_is_decided_in_this_method": false}, "notes_on_the_results": {"notes": ["Spin–orbit coupling is added to the collinear state by second variation. In r²SCAN the spin moments within atomic spheres are Fe1 2.81, Fe2 1.12, Si1 −0.12, Si2 −0.09, Si3 −0.07 μB.", "The crystal and its order are cubic, so to second order in the coupling no direction is favoured. The fourth-order constant that is left isn't calculated. In a metal it is usually some hundredths of a MJ/m³, but can be much more where an atom has a large orbital moment.", "The remaining notes are on the crystal's structure and ground state.", "The magnetic order is undecided, since the lowest states are too close to rank with confidence."]}, "run_times": {"this_property": ["r²SCAN single point with force-theorem magnetic anisotropy (16 atoms, 256 k-points, spin-polarised): 39 s on 4 vCPUs (AMD EPYC)."]}}